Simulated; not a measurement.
{"formula": "BiZrO4", "space_group": "P-1", "property": "Seebeck coefficient against doping and temperature", "of": {"carriers": "electrons"}, "method": {"name": "Boltzmann equation at a constant relaxation time, on HSE06's bands with spin–orbit coupling, as our own script fitted them to its levels and r²SCAN's", "program": "The DFT code and BoltzTraP2 26.3.1", "known_error": "In our only tests with gaps over 1 eV in r²SCAN, on three oxides and TiCoSb, whose gaps reach 2.2 eV, it fell short of all 14 measured coefficients, typically by a third."}, "notes": ["BoltzTraP2 interpolated the bands from 219 k-points that symmetry leaves distinct, and misses further points near the edges by about 1 meV.", "Each mass is that of one parabolic band with as many electrons and the same conductivity or Seebeck coefficient.", "The values without an axis are for grains of all orientations side by side. In so low a symmetry the axes are the conductivity's principal ones, which are found anew at each doping and temperature.", "While one sign of carrier conducts, the coefficient depends on how the relaxation time changes with energy, and not on its length. The second set of values has scattering in proportion to the density of states, which in doped crystals missed measurements by more, nearly always falling short, and sometimes had the wrong sign.", "The highest power factor is sought among the dopings of 10¹⁷ to 10²¹ per cm³ that give the coefficient the carriers' own sign, and leave the Fermi level within 0.5 eV of the gap.", "Doping only moves the Fermi level in the static crystal's bands, which is crude at 10²¹ per cm³. Phonon drag and polarons are left out, and whether the crystal can be so doped or so heated isn't calculated.", "The remaining notes are on the crystal's structure and ground state.", "The gap in r²SCAN is typically 20 to 30% too narrow, by our tests."], "caution": "The crystal's structure or ground state is in some doubt; see the notes after the results.", "values": {"net_doping_per_cm3": [1e+18, 1e+19, 1e+20, 1e+21], "seebeck_coefficient_microvolt_per_K": {"300 K": [-503, -307, -131, -32], "600 K": [-595, -397, -207, -58], "900 K": [-646, -448, -253, -81]}, "seebeck_coefficient_with_scattering_by_density_of_states_microvolt_per_K": {"300 K": [-449, -255, -89, 1], "600 K": [-536, -339, -151, -11], "900 K": [-586, -388, -195, -28]}, "seebeck_coefficient_by_axis_microvolt_per_K": {"best conducting": {"300 K": [-500, -304, -128, -20], "600 K": [-586, -389, -198, -42], "900 K": [-633, -435, -240, -66]}, "second": {"300 K": [-507, -312, -136, -42], "600 K": [-604, -407, -218, -72], "900 K": [-659, -461, -267, -94]}, "third": {"300 K": [-506, -310, -134, -36], "600 K": [-601, -403, -213, -64], "900 K": [-654, -456, -261, -87]}}, "conductivity_over_relaxation_time_1e18_per_ohm_m_s": {"300 K": [0.027, 0.27, 2.5, 17], "600 K": [0.024, 0.24, 2.3, 16], "900 K": [0.02, 0.2, 1.9, 14]}, "conductivity_over_relaxation_time_by_axis_1e18_per_ohm_m_s": {"best conducting": {"300 K": [0.041, 0.41, 3.8, 22], "600 K": [0.035, 0.35, 3.3, 19], "900 K": [0.028, 0.28, 2.7, 16]}, "second": {"300 K": [0.024, 0.24, 2.4, 19], "600 K": [0.023, 0.23, 2.2, 18], "900 K": [0.02, 0.2, 2.0, 16]}, "third": {"300 K": [0.015, 0.15, 1.4, 10], "600 K": [0.013, 0.13, 1.3, 9.5], "900 K": [0.012, 0.12, 1.1, 8.3]}}, "fermi_level_above_the_conduction_band_bottom_eV": {"300 K": [-0.09, -0.02, 0.06, 0.27], "600 K": [-0.23, -0.11, 0.02, 0.25], "900 K": [-0.4, -0.22, -0.03, 0.23]}, "conductivity_mass_in_electron_masses": {"300 K": [1.1, 1.1, 1.1, 1.6], "600 K": [1.2, 1.2, 1.2, 1.8], "900 K": [1.4, 1.4, 1.5, 2.1]}, "seebeck_mass_in_electron_masses": {"300 K": [1.1, 1.1, 1.1, 1.1], "600 K": [1.1, 1.1, 1.1, 0.99], "900 K": [1.1, 1.1, 1.1, 0.94]}, "highest_power_factor_over_relaxation_time_1e10_W_per_m_K2_s": {"300 K": 4.4, "600 K": 11, "900 K": 15}, "doping_at_that_power_factor_per_cm3": {"300 K": 9e+19, "600 K": 2e+20, "900 K": 3e+20}, "seebeck_coefficient_at_that_power_factor_microvolt_per_K": {"300 K": -136, "600 K": -153, "900 K": -171}, "gap_of_these_bands_eV": 2.26}, "structure": {"cell": {"a": 5.372, "b": 7.734, "c": 7.728, "alpha": 95.27, "beta": 88.66, "gamma": 94.99}, "sites": [["Bi", "2i", 0.2242, 0.3334, 0.1807], ["Bi", "2i", 0.2492, 0.8669, 0.1423], ["Zr", "2i", 0.2647, 0.3551, 0.6748], ["Zr", "2i", 0.3023, 0.8412, 0.6083], ["O", "2i", -0.0032, 0.0981, 0.2158], ["O", "2i", 0.0595, 0.7931, 0.4032], ["O", "2i", 0.1145, 0.3084, 0.9236], ["O", "2i", 0.1038, 0.5868, 0.6895], ["O", "2i", 0.4447, 0.1005, 0.6409], ["O", "2i", 0.4191, 0.3391, 0.426], ["O", "2i", 0.4048, 0.5802, 0.1799], ["O", "2i", 0.4972, 0.8377, 0.8648]], "relaxed_in": "r²SCAN", "starting_structure": "a calculated one from the Materials Project"}, "ground_state": {"method": "r²SCAN", "program": "dft", "energy_above_hull_meV_per_atom": 44, "magnetic_order": "none"}, "notes_on_the_results": {"notes": ["The bands are r²SCAN's, corrected by a fit to HSE06's own levels at 37 k-points. Near the edges the fit misses a point that is left out of it by about 2 meV, on average.", "The bands have a gap of 2.26 eV, against a gap of 1.47 eV in r²SCAN with spin–orbit coupling.", "Within 0.3 eV of their bottom, the conduction bands have minima at the zone-boundary point k = (0, 0.5, 0) (one valley). Here k is in the reciprocal axes of the conventional cell. Valleys with a barrier of under 15 meV between them count as one.", "The remaining notes are on the crystal's structure and ground state.", "The crystal's relaxation moved far from the starting structure.", "Learned potentials relaxed some other structures of this formula and put them higher, and DFT didn't calculate them, so one may still be lower."]}, "run_times": {"this_property": ["r²SCAN+SOC single point with band energies, 7 runs (24 atoms, 36 k-points): from 15 s (bands at 7 k-points) to 67 s (bands at 72 k-points) on 16 vCPUs, summing to 4.3 min.", "Gaussian-process model of a hybrid's correction to the bands, 3 runs: 1 to 2 s each on 4 vCPUs (AMD EPYC), summing to 5 s.", "HSE06+SOC single point with band energies, 4 runs (24 atoms, 12 k-points, light settings): from 76 s (bands at 6 k-points) to 1.9 min (bands at 9 k-points) on 32 vCPUs, summing to 6.0 min.", "BoltzTraP2, band interpolation and Boltzmann transport (24 atoms, 6 bands, 219 irreducible k-points): 7 s on 4 vCPUs (AMD EPYC).", "BoltzTraP2, band interpolation and search for valleys (24 atoms, 6 bands, 219 irreducible k-points): 4 s on 4 vCPUs (AMD EPYC).", "Together these used 4.4 vCPU-hours."]}}